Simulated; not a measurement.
{"formula": "ZnSnO3", "space_group": "R-3", "property": "Seebeck coefficient against doping and temperature", "of": {"carriers": "electrons"}, "method": {"name": "Boltzmann equation at a constant relaxation time, on HSE06's bands with spin–orbit coupling, as our own script fitted them to its levels and r²SCAN's", "program": "The DFT code and BoltzTraP2 26.3.1"}, "notes": ["BoltzTraP2 interpolated the bands from 317 k-points that symmetry leaves distinct, and misses further points near the edges by about 2 meV.", "Each mass is that of one parabolic band with as many electrons and the same conductivity or Seebeck coefficient.", "The values without an axis are for grains of all orientations side by side.", "While one sign of carrier conducts, the coefficient depends on how the relaxation time changes with energy, and not on its length. The second set of values has scattering in proportion to the density of states, which in doped crystals missed measurements by more, nearly always falling short, and sometimes had the wrong sign.", "The highest power factor is sought among the dopings of 10¹⁷ to 10²¹ per cm³ that give the coefficient the carriers' own sign, and leave the Fermi level within 0.5 eV of the gap.", "Doping only moves the Fermi level in the static crystal's bands, which is crude at 10²¹ per cm³. Phonon drag and polarons are left out, and whether the crystal can be so doped or so heated isn't calculated.", "The remaining notes are on the crystal's structure and ground state.", "A real form can lie above another if it is made at high pressure or temperature. DFT can also misrank two forms, as r²SCAN puts rutile above anatase, and hcp Co above bcc.", "The gap of an oxide of Zn, Cd, In or tetravalent Sn in r²SCAN is often half the real one."], "caution": "Some of these results are doubtful; see the notes after them.", "values": {"net_doping_per_cm3": [1e+18, 1e+19, 1e+20, 1e+21], "seebeck_coefficient_microvolt_per_K": {"300 K": [-311, -134, -35, null], "600 K": [-401, -211, -68, null], "900 K": [-454, -260, -99, null]}, "seebeck_coefficient_with_scattering_by_density_of_states_microvolt_per_K": {"300 K": [-263, -98, -19, null], "600 K": [-352, -166, -40, null], "900 K": [-404, -212, -61, null]}, "seebeck_coefficient_by_axis_microvolt_per_K": {"a": {"300 K": [-311, -134, -35, null], "600 K": [-401, -211, -68, null], "900 K": [-454, -261, -99, null]}, "c": {"300 K": [-311, -134, -35, null], "600 K": [-400, -210, -68, null], "900 K": [-454, -260, -98, null]}}, "conductivity_over_relaxation_time_1e18_per_ohm_m_s": {"300 K": [0.11, 1.1, 10, null], "600 K": [0.11, 1.1, 10, null], "900 K": [0.11, 1.1, 10, null]}, "conductivity_over_relaxation_time_by_axis_1e18_per_ohm_m_s": {"a": {"300 K": [0.12, 1.2, 10, null], "600 K": [0.11, 1.1, 10, null], "900 K": [0.11, 1.1, 10, null]}, "c": {"300 K": [0.11, 1.1, 9.8, null], "600 K": [0.11, 1.1, 9.7, null], "900 K": [0.1, 1.0, 9.5, null]}}, "fermi_level_above_the_conduction_band_bottom_eV": {"300 K": [-0.02, 0.06, 0.31, null], "600 K": [-0.11, 0.03, 0.3, null], "900 K": [-0.21, -0.02, 0.28, null]}, "conductivity_mass_in_electron_masses": {"300 K": [0.25, 0.25, 0.28, null], "600 K": [0.25, 0.26, 0.28, null], "900 K": [0.26, 0.26, 0.28, null]}, "seebeck_mass_in_electron_masses": {"300 K": [0.24, 0.24, 0.25, null], "600 K": [0.24, 0.24, 0.25, null], "900 K": [0.25, 0.25, 0.25, null]}, "highest_power_factor_over_relaxation_time_1e10_W_per_m_K2_s": {"300 K": 2.0, "600 K": 5.6, "900 K": 10}, "doping_at_that_power_factor_per_cm3": {"300 K": 1e+19, "600 K": 3e+19, "900 K": 5e+19}, "seebeck_coefficient_at_that_power_factor_microvolt_per_K": {"300 K": -129, "600 K": -131, "900 K": -135}, "gap_of_these_bands_eV": 3.36}, "structure": {"cell": {"a": 5.3, "c": 14.058}, "sites": [["Zn", "6c", 0, 0, 0.1351], ["Sn", "6c", 0, 0, 0.3503], ["O", "18f", 0.0074, 0.3061, 0.2519]], "relaxed_in": "r²SCAN", "starting_structure": "a calculated one from the Materials Project"}, "ground_state": {"method": "r²SCAN", "program": "dft", "energy_above_hull_meV_per_atom": 55, "magnetic_order": "none"}, "notes_on_the_results": {"notes": ["The bands are r²SCAN's, corrected by a fit to HSE06's own levels at 42 k-points. Near the edges the fit misses a point that is left out of it by about 6 meV, on average.", "The bands have a gap of 3.36 eV, against a gap of 2.21 eV in r²SCAN with spin–orbit coupling.", "Within 0.3 eV of their bottom, the conduction bands have minima at Γ (one valley).", "A null Seebeck coefficient at one doping is where the Fermi level would lie over 0.5 eV beyond the gap, which wasn't calculated.", "The remaining notes are on the crystal's structure and ground state.", "Another structure of this formula, one from the Materials Project in space group R3c, lies 23 meV per atom below the crystal."], "on_the_method": {"known_error": "In our only tests with gaps over 1 eV in r²SCAN, on three oxides and TiCoSb, whose gaps reach 2.2 eV, it fell short of all 14 measured coefficients, typically by a third."}}, "run_times": {"this_property": ["r²SCAN+SOC single point with band energies, 6 runs (10 atoms, 98 k-points): from 7 s (bands at 13 k-points) to 19 s (bands at 60 k-points) on 16 vCPUs (AMD EPYC), summing to 78 s.", "r²SCAN+SOC single point with band energies (10 atoms, 98 k-points, bands at 4 k-points): 15 s on 4 vCPUs (AMD EPYC).", "Gaussian-process model of a hybrid's correction to the bands, 3 runs: 2 to 3 s each on 4 vCPUs (AMD EPYC), summing to 8 s.", "HSE06+SOC single point with band energies, 2 runs (10 atoms, 50 k-points, light settings): 64 s (bands at 18 k-points) and 77 s (bands at 14 k-points) on 16 vCPUs (AMD EPYC).", "BoltzTraP2, band interpolation and Boltzmann transport (10 atoms, 10 bands, 317 irreducible k-points): 6 s on 4 vCPUs (AMD EPYC).", "BoltzTraP2, band interpolation and search for valleys (10 atoms, 10 bands, 317 irreducible k-points): 4 s on 4 vCPUs (AMD EPYC).", "Together these used 61 vCPU-minutes."]}}